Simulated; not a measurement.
{"formula": "RbAg2AsS4", "space_group": "I-42m", "property": "Bader charges", "method": {"name": "r²SCAN+rVV10, with Bader's analysis of the density", "program": "our DFT code", "known_error": "In our tests on over 100 crystals, our DFT code's and VASP's mean charges of an element differed by 0.01 e in the median, and by about 0.3 e at most, in perchlorates, where our DFT code's match a calculation with all the electrons."}, "notes": ["A Bader charge is not an oxidation state: in a salt it's usually smaller, and in an alloy it also counts how the atoms share the space.", "Our own script averages the atoms' charges, and gives any maximum of the density on a bond between two like atoms of a non-metal or metalloid to those atoms.", "The remaining notes are on the crystal's structure and ground state.", "r²SCAN+rVV10 puts Cu's and Ag's filled d levels too high, so such a compound's gap is typically 0.6 to 1.1 eV too narrow, and can close."], "values": {"mean_charges_e": {"Rb": 0.81, "Ag": 0.45, "As": 1.19, "S": -0.72}, "mean_basin_volumes_Å3": {"Rb": 24.5, "Ag": 22.6, "As": 14.2, "S": 26.6}}, "structure": {"cell": {"a": 6.754, "c": 8.339}, "sites": [["Rb", "2a", 0, 0, 0], ["Ag", "4d", 0, 0.5, 0.25], ["As", "2b", 0, 0, 0.5], ["S", "8i", 0.1877, 0.1877, 0.3512]], "relaxed_in": "r²SCAN+rVV10", "starting_structure": "a calculated one from the Open Quantum Materials Database"}, "ground_state": {"method": "r²SCAN+rVV10", "program": "our DFT code", "energy_above_hull_meV_per_atom": 0, "magnetic_order": "none"}, "run_times": {"this_property": ["Our DFT code, r²SCAN+rVV10 single point with Bader charges (8 atoms, 192 k-points): 24 s on 4 vCPUs (Intel Xeon)."]}}